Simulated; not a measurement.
{"formula": "SrZnSnF6", "space_group": "P312", "property": "orbital make-up of the electronic states", "method": {"name": "r²SCAN, with Löwdin's projections of the states", "program": "our DFT code", "known_error": "In our tests on 61 crystals, our DFT code and VASP agreed within 0.05 eV on a centre and 1 point on a share nine times in ten, but another choice of orbitals often changes a share by 10 to 60% of itself, and typically moves a centre by 0.1 eV, or by 0.3 for an early metal's d and 0.7 for a metal's p."}, "notes": ["Our DFT code projects the states on free atoms' orbitals, made orthogonal by Löwdin's method, and our own script averages over energy, so counts and shares are approximate.", "A shell's centre is the mean energy of the middle 80% of its filled states, over all its element's atoms, and its marks are the means around their 10% and 90% points. Its count includes its share of the bonds, so a formally empty shell has one too.", "What a shell has below the lowest energy that is counted, as in the 2s bands of N, O and F, is left out, so its count can be short.", "In our tests against measurement (in arXiv:1505.05245 and arXiv:2007.11150), r²SCAN put the d states of Zn and Cd 1.6 to 3.2 eV too high.", "Energies are from the valence-band top, and states are counted down to −12 eV, or −17 for Zn 3d and Sn 5s. A shell may have gaps between its marks, so its centre is a mean and needn't be a level. Weight in a distant band can pull a mark far out, and the centre too.", "The shares of the highest filled and the lowest empty state are means over any states that are degenerate with them. Those within 0.3 eV can differ, since a flatter band nearby can outweigh that state.", "The rest of the states lies in shells that aren't named, such as most elements' outer s, or in no orbital, as between the atoms. Most metals' empty p shells aren't projected on, so their neighbours' counts and shares take in part of that weight.", "The empty d shell of Sr is projected on for the shares, and not for the counts.", "The d shell of Sr is wide enough to take in part of the neighbours' states, so its weight in the filled states can be too high.", "These states are calculated without spin–orbit coupling, which would split Sn 5p.", "The remaining notes are on the crystal's structure and ground state.", "The gap of a halide in r²SCAN is typically 25 to 35% too narrow, by our tests."], "values": {"filled_shells": {"Zn 3d": {"electrons_per_atom": 10.0, "centre_eV": -4.53, "lower_mark_eV": -5.8, "upper_mark_eV": -2.5}, "Sn 5s": {"electrons_per_atom": 1.9, "centre_eV": -3.34, "lower_mark_eV": -6.9, "upper_mark_eV": -0.3}, "Sn 5p": {"electrons_per_atom": 0.7, "centre_eV": -4.54, "lower_mark_eV": -5.9, "upper_mark_eV": -3.0}, "F 2p": {"electrons_per_atom": 5.7, "centre_eV": -3.83, "lower_mark_eV": -5.6, "upper_mark_eV": -2.6}}, "shares_within_0.3_eV_of_the_valence_band_top_percent": {"F 2p": 47, "Sn 5s": 43, "Zn 3d": 5, "Sr 4d": 2, "the rest": 3}, "shares_within_0.3_eV_of_the_conduction_band_bottom_percent": {"Sn 5p": 56, "F 2p": 9, "Sr 4d": 4, "the rest": 31}, "shares_of_the_highest_filled_state_percent": {"F 2p": 50, "Sn 5s": 40, "Zn 3d": 6, "Sr 4d": 3, "the rest": 2}, "shares_of_the_lowest_empty_state_percent": {"Sn 5p": 56, "F 2p": 9, "Sr 4d": 3, "the rest": 32}}, "structure": {"cell": {"a": 5.808, "c": 4.974}, "sites": [["Sr", "1a", 0, 0, 0], ["Zn", "1c", "1/3", "2/3", 0], ["Sn", "1f", "2/3", "1/3", 0.5], ["F", "6l", 0.0329, 0.3791, 0.2282]], "relaxed_in": "r²SCAN", "starting_structure": "a calculated one from the Alexandria database"}, "ground_state": {"method": "r²SCAN", "program": "our DFT code", "energy_above_hull_meV_per_atom": 151, "magnetic_order": "none"}, "repeats": [{"of": "the analysis of the shells", "report": ["Our own script projected VASP's r²SCAN states of our DFT code's structure on free atoms' orbitals, made orthogonal by Löwdin's method, so counts and shares are approximate.", "Filled states per atom, of the shells that this analysis covers, with their centre, and in brackets their mean energies around the 10% and the 90% mark: Zn 3d, 10.0 electrons at −4.53 eV (−5.80 to −2.45); Sn 5s, 1.9 electrons at −3.31 eV (−6.90 to −0.26); Sn 5p, 0.7 electrons at −4.53 eV (−5.86 to −2.96); F 2p, 5.7 electrons at −3.82 eV (−5.60 to −2.63).", "Energies are from the valence-band top, and states are counted down to −12 eV, or −17 for Zn 3d and Sn 5s. A shell may have gaps between its marks, and a little weight in a distant band can pull either one far out."]}, {"of": "the analysis of the band edges", "report": ["Our own script projected VASP's r²SCAN states of our DFT code's structure on free atoms' orbitals, made orthogonal by Löwdin's method, so counts and shares are approximate.", "States within 0.3 eV of the valence-band top: 47% F 2p, 43% Sn 5s, 5% Zn 3d, 3% Sr 4d and 3% in other orbitals. The highest filled state itself is 49% F 2p, 40% Sn 5s, 6% Zn 3d and 3% Sr 4d.", "States within 0.3 eV of the conduction-band bottom: 55% Sn 5p, 9% F 2p, 4% Sr 4d and 31% in other orbitals. The lowest empty state itself is 55% Sn 5p, 9% F 2p, 3% Sr 4d and 33% in other orbitals.", "The analysis covers only Sr 4d, Zn 3d, Sn 5s, Sn 5p and F 2p, so any other shell, such as the s of Sr and Zn, counts among the other orbitals, however large its part."]}], "run_times": {"this_property": ["Our DFT code, r²SCAN single point with density of states, 2 runs (9 atoms, 5×5×5 k-mesh, 11×11×11 k-mesh for the density of states): 13 to 14 s each on 16 vCPUs (AMD EPYC).", "Of these, the runs added for the analysis of the shells (methods run: r²SCAN) used 3.5 vCPU-minutes.", "Of these, the runs added for the analysis of the band edges (methods run: r²SCAN) used 3.7 vCPU-minutes.", "A calculation may also rest on runs that weren't added for it."]}}